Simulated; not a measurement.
{"formula": "RhPdSb", "space_group": "P4/nmm", "property": "Mössbauer parameters", "of": {"nucleus": "121Sb"}, "method": {"name": "r²SCAN", "program": "dft", "known_error": "In our tests its isomer shifts missed 16 measured ones by 0.5 mm/s on average, and its quadrupole couplings missed 83 measured ones of various elements, three of them Sb's, by 10% in the median."}, "notes": ["The parameters are for atoms at rest. Velocities are for the γ ray of 37.13 keV. The coupling is eQVzz, for the ground level's tabulated quadrupole moment Q of −543 mb (Stone, IAEA, INDC(NDS)-0833, 2021).", "The isomer shift is against InSb, from the density at the nucleus by a straight line that is fitted to the measured shifts of 16 sites. In our tests that line put InSb itself at +0.47 mm/s, and not at zero. How well it ranks similar crystals hasn't been tested.", "Spin–orbit coupling is left out, which can move the gradients at and beside Sb. In our tests it moved some heavy elements' by next to nothing, and Bi's in Bi₂Se₃ by over half."], "structure": {"origin_choice": 2, "cell": {"a": 4.029, "c": 6.494}, "sites": [["Rh", "2a", 0.75, 0.25, 0], ["Pd", "2c", 0.25, 0.25, 0.3447], ["Sb", "2c", 0.25, 0.25, 0.7449]], "relaxed_in": "r²SCAN", "starting_structure": "a calculated one from the Open Quantum Materials Database"}, "values": {"sites": {"Sb": {"isomer_shift_mm_per_s": 1.55, "quadrupole_coupling_mm_per_s": 5.49, "Vzz_1e21_V_per_m2": -12.5, "asymmetry": 0, "Vzz_axis": "along c (towards a neighbouring Pd)"}}}, "ground_state": {"method": "r²SCAN", "program": "dft", "energy_above_hull_meV_per_atom": 0, "magnetic_order": "none"}, "notes_on_the_results": {"notes": ["By Löwdin's projections, Sb's valence shell holds 1.56 s and 3.25 p electrons, of which the p orbital along the axis of Vzz holds 1.15 electrons, and the two across it 1.05 each on average. These counts move charge from anions to cations, so they compare only between sites with like neighbours, and to about 0.03 electron. In our tests an imbalance of under 0.2 electron followed the gradient poorly. In a few test crystals an s electron was worth about −19 mm/s of shift, and a p electron +1."]}, "run_times": {"this_property": ["r²SCAN single point with electric field gradients (6 atoms, 3,600 k-points): 9 s on 16 vCPUs (AMD EPYC).", "r²SCAN single point with electric field gradients (6 atoms, 1,694 k-points): 16 s on 4 vCPUs (AMD EPYC).", "r²SCAN single point (6 atoms, 810 k-points): 16 s on 4 vCPUs (AMD EPYC).", "Together these used 4.5 vCPU-minutes."]}}